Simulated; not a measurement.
{"formula": "Gd3Pd7P4", "space_group": "C2/m", "property": "magnetic ground state among collinear orders", "method": {"name": "r²SCAN", "program": "dft", "known_error": "On compounds whose moments are Gd's in our tests, it told rightly whether a magnet has a net moment or is an antiferromagnet in 74 of 88, and gave a net moment to 14 of the 68 antiferromagnets. Its competing phases and elements may have used one too. Put on one zero, their energies agreed within 0.13 meV per atom in nine of ten, but about one magnetic run in fifty ended in another state."}, "notes": ["The moments are spins alone, and a site's is that within a sphere whose radius is about 0.4 of its atom's shortest bond.", "A label such as Gd1 counts that element's sites, in the structure's order.", "r²SCAN can choose the wrong magnetic order in a metal."], "caution": "Some of these results are doubtful; see the notes after them.", "values": {"magnetic_order": "antiferromagnetic", "kind_of_order_is_decided_in_this_method": false, "net_moment_μB_per_formula_unit": 0.0, "site_moments_μB": {"Gd1": [7.04, -7.04], "Gd2": [7.04, -7.04]}, "list_of_orders": [{"order": "the ground state's order (spins opposed in none of the Gd1–Gd2 pairs at 4.00 Å, all of the Gd1–Gd1 pairs at 4.01 Å, none of the Gd2–Gd2 pairs at 4.52 Å and half at 5.29 Å)", "energy_meV_per_magnetic_atom": -3.6}, {"order": "spins opposed in none of the Gd1–Gd2 pairs at 4.00 Å, all of the Gd1–Gd1 pairs at 4.01 Å, all of the Gd2–Gd2 pairs at 4.52 Å and half at 5.29 Å", "energy_meV_per_magnetic_atom": -3.5}, {"order": "spins opposed in all of the Gd1–Gd2 pairs at 4.00 Å, none of the Gd1–Gd1 pairs at 4.01 Å, all of the Gd2–Gd2 pairs at 4.52 Å and none at 5.29 Å", "energy_meV_per_magnetic_atom": -3.0}, {"order": "parallel spins", "energy_meV_per_magnetic_atom": 0}]}, "structure": {"cell": {"a": 15.413, "b": 4.008, "c": 9.419, "beta": 125.78}, "sites": [["Gd", "2a", 0, 0, 0], ["Gd", "4i", 0.3194, 0, 0.3231], ["Pd", "2c", 0, 0, 0.5], ["Pd", "4i", 0.1669, 0, 0.4191], ["Pd", "4i", 0.3046, 0, 0.9704], ["Pd", "4i", 0.4906, 0, 0.7166], ["P", "4i", 0.1055, 0, 0.8191], ["P", "4i", 0.341, 0, 0.7459]], "relaxed_in": "r²SCAN", "starting_structure": "a calculated one from the Materials Project"}, "ground_state": {"method": "r²SCAN", "program": "dft", "energy_above_hull_meV_per_atom": 10}, "notes_on_the_results": {"notes": ["By their coarse meshes of k-points, the list's energies can be several meV off.", "The magnetic order is undecided, since the lowest states are too close to rank with confidence. One of them has a net moment of 7.2 μB per formula unit, and the values are for another. Spins are opposed in all of the Gd1–Gd1 pairs at 4.01 Å and in all of the Gd2–Gd2 pairs at 4.01 Å. The spins form alternating (1 1 −1) layers, 3.7 Å apart.", "This is the lowest state found from 13 collinear starts. The list's distances and energies, per Gd, are from rougher runs with fewer k-points, on the structure relaxed from parallel spins. With the full k-points, and relaxed only where that promised a gain, this state lies 3.3 meV per Gd below parallel spins. Relaxing this order promised next to no gain, so its structure is the one to which the parallel start relaxed. The list leaves out further states, from −2.9 up."]}}